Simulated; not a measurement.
{"formula": "K3Ta(O2)4", "space_group": "I-42m", "property": "effective masses", "method": {"name": "r²SCAN without spin–orbit coupling or phonons, as the bare bands' conductivity masses, averaged over each edge's carriers at 300 K", "program": "The DFT code and BoltzTraP2 26.3.1", "known_error": "We have no test on bands as narrow as its holes', whose masses depend strongly on the functional, and whose real carriers often hop as small polarons, while in our tests the electrons' masses of 12 semiconductors were 8% off HSE06's."}, "notes": ["A carrier's mass is the harmonic mean over directions.", "The distance to the next band is the least at one k-point, among the states within 0.1 eV of the edge.", "Coordinates of k are in the reciprocal axes of the conventional cell.", "The remaining notes are on the crystal's structure and ground state.", "In a wide-gap oxide of Ti, V, Nb, Ta, Mo or W, the gap in r²SCAN is typically 0 to 15% below the measured edge of absorption, by our tests."], "caution": "Some of these results are doubtful; see the notes after them.", "structure": {"cell": {"a": 6.811, "c": 7.763}, "sites": [["K", "2a", 0, 0, 0], ["K", "4d", 0, 0.5, 0.25], ["Ta", "2b", 0, 0, 0.5], ["O", "8i", 0.1399, 0.1399, 0.3095], ["O", "8i", 0.2127, 0.2127, 0.4796]], "relaxed_in": "r²SCAN", "starting_structure": "a calculated one from the Materials Project"}, "values": {"electron_mass_mₑ": 1.7, "electron_masses_by_direction_mₑ": {"in the ab plane": 2.9, "along c": 0.97}, "electron_density_of_states_mass_mₑ": 2.9, "effective_density_of_conduction_states_at_300_K_per_cm3": 1.2e+20, "conduction_bottom_at": "near k = (0, 0, 0.75)", "distance_to_the_next_conduction_band_eV": 0.08, "hole_mass_mₑ": 5.4, "hole_masses_by_direction_mₑ": {"in the ab plane": 4.1, "along c": 15}, "hole_density_of_states_mass_mₑ": 7.7, "effective_density_of_valence_states_at_300_K_per_cm3": 5.3e+20, "valence_top_at": "zone-boundary point k = (0.5, 0.5, 0)", "distance_to_the_next_valence_band_eV": 0.1}, "ground_state": {"method": "r²SCAN", "program": "dft", "energy_above_hull_meV_per_atom": 122, "magnetic_order": "none"}, "notes_on_the_results": {"notes": ["HSE06 puts the conduction bottom at zone-boundary point k = (0, 0, 1), so the electrons' masses may differ from these."]}, "run_times": {"this_property": ["r²SCAN single point with band energies, 2 runs (12 atoms, 75 k-points): 11 s (bands at 1 k-point) and 16 s (bands at 40 k-points) on 4 vCPUs (AMD EPYC).", "r²SCAN single point with band energies, 4 runs (12 atoms, 75 k-points): from 10 s (bands at 156 k-points) to 20 s (bands at 320 k-points) on 16 vCPUs (AMD EPYC), summing to 61 s.", "BoltzTraP2, band interpolation and Boltzmann transport (12 atoms, 7 bands, 379 irreducible k-points): 6 s on 4 vCPUs (AMD EPYC).", "Together these used 18 vCPU-minutes."]}}